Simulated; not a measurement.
{"formula": "CsGdZnSe3", "space_group": "Cmcm", "property": "lattice thermal conductivity", "of": {"temperature_K": 600}, "method": {"name": "the phonons' Boltzmann equation with three-phonon, four-phonon and isotope scattering but none by spins, and wave-like tunnelling between branches, on forces from r²SCAN+rVV10", "program": "The DFT code, phono3py 4.13 and FourPhonon 1.3, with our own scripts for the force constants", "known_error": "In our test of r²SCAN near 300 K on 7 crystals with such strongly damped phonons, it was typically a factor of 1.4 from the measured value, and mostly too low. None of those was a metal or a magnet, or held hydrogen."}, "notes": ["The conductivity is a mean over directions, for the perfect lattice as it is at 0 K, whether or not that survives to this temperature.", "The force constants were fitted to the forces in 58 randomly displaced supercells, with Born charges found by perturbation theory with PBEsol, on the crystal as relaxed in that.", "The strongest bonds set the cubic forces' share, which says little of a loosely held atom.", "The carriers' medians are weighted by the heat that each mode carries, and that of the free path needn't be the product of the other two. These medians follow whichever modes still carry the heat, so more scattering can raise them.", "The carriers' speed along a direction is only its part that way, and the figures that name no direction are of the mean.", "Branches are counted from the lowest at each wavevector.", "The phonons' mesh has 750 wavevectors, and a listed mode's share of the heat is that of all its equivalent wavevectors together. The modes nearest Γ also stand for the longer waves that the mesh misses, so their shares, and those of the lowest frequencies, depend on the mesh. The four-phonon rates are sampled at random, so the lifetime and share of a mode that is scattered mostly that way can be far off.", "Tunnelling between branches is in the conductivity, and is left out of the shares of the heat and of the medians.", "An element's sites are numbered in the order in which the structure lists them.", "The heat capacity and the diffusivity too are the vibrations' alone.", "Wavevectors q are in the reciprocal axes of the conventional cell. After ≡ comes the shortest equivalent one.", "The remaining notes are on the crystal's structure and ground state.", "The gap in r²SCAN+rVV10 is typically 20 to 30% too narrow, by our tests.", "r²SCAN+rVV10 can choose the wrong magnetic order, or give one to a crystal that really has none."], "caution": "Some of these results are doubtful; see the notes after them.", "values": {"conductivity_W_per_m_K": 0.73, "conductivity_by_axis_W_per_m_K": {"a": 1.1, "b": 0.36, "c": 0.68}, "isotopically_pure_conductivity_W_per_m_K": 0.73, "conductivity_in_100_nm_grains_W_per_m_K": 0.64, "conductivity_by_axis_within_one_100_nm_grain_W_per_m_K": {"a": 1.0, "b": 0.3, "c": 0.61}, "frequency_below_which_heat_is_carried_in_100_nm_grains_cm-1": {"50%": 43, "90%": 133}, "percent_of_heat_by_the_lowest_three_branches_in_100_nm_grains": 49, "lattice_thermal_diffusivity_mm2_per_s": 0.53, "isochoric_heat_capacity_MJ_per_m3_K": 1.37, "heat_carriers": {"median_free_path_nm": 6.8, "median_speed_km_per_s": 1.5, "median_lifetime_ps": 4.8, "percent_of_heat_capacity_that_carries_half_the_heat": 2.1}, "heat_carriers_along_the_best_direction": {"median_speed_km_per_s": 1.3, "median_lifetime_ps": 4.4, "percent_of_heat_capacity_that_carries_half_the_heat": 1.7}, "heat_carriers_along_the_worst_direction": {"median_speed_km_per_s": 1.1, "median_lifetime_ps": 8.8, "percent_of_heat_capacity_that_carries_half_the_heat": 0.25}, "frequency_below_which_heat_is_carried_cm-1": {"50%": 38, "90%": 104}, "percent_of_heat_by_frequency_cm-1": {"0 to 20": 22, "20 to 40": 30, "40 to 60": 22, "60 to 80": 9, "80 to 100": 6, "100 to 120": 2, "120 to 140": 2, "140 to 160": 2, "160 to 180": 2, "over 180": 4}, "percent_of_heat_by_branch": {"1": 15, "2": 16, "3": 24, "4": 9, "5": 5, "6": 3, "7 to 36": 28}, "modes_that_carry_the_most_heat": [{"branch": 3, "at": "q = (1/15, 0, 0)", "equivalent_wavevectors": 2, "frequency_cm-1": 19, "speed_km_per_s": 3.4, "lifetime_ps": 34, "percent_of_heat": 3.8}, {"branch": 3, "at": "q = (0, 1/5, 0)", "equivalent_wavevectors": 2, "frequency_cm-1": 11, "speed_km_per_s": 2.5, "lifetime_ps": 43, "percent_of_heat": 1.9}, {"branch": 2, "at": "q = (0, 0, 1/5)", "equivalent_wavevectors": 2, "frequency_cm-1": 13, "speed_km_per_s": 2.0, "lifetime_ps": 39, "percent_of_heat": 1.8}, {"branch": 3, "at": "q = (1/15, 1/5, 0)", "equivalent_wavevectors": 4, "frequency_cm-1": 22, "speed_km_per_s": 3.2, "lifetime_ps": 9.9, "percent_of_heat": 1.6}, {"branch": 2, "at": "q = (1/15, 0, 1/5)", "equivalent_wavevectors": 4, "frequency_cm-1": 19, "speed_km_per_s": 2.1, "lifetime_ps": 20, "percent_of_heat": 1.5}, {"branch": 1, "at": "q = (1/15, 1/5, 0)", "equivalent_wavevectors": 4, "frequency_cm-1": 12, "speed_km_per_s": 1.6, "lifetime_ps": 34, "percent_of_heat": 1.4}, {"branch": 2, "at": "q = (1/15, 0, 0)", "equivalent_wavevectors": 2, "frequency_cm-1": 11, "speed_km_per_s": 2.0, "lifetime_ps": 34, "percent_of_heat": 1.4}, {"branch": 2, "at": "q = (1/15, 1/5, 0)", "equivalent_wavevectors": 4, "frequency_cm-1": 12, "speed_km_per_s": 1.9, "lifetime_ps": 24, "percent_of_heat": 1.3}], "heat_capacity_weighted_anharmonic_linewidth_percent_of_frequency": 4.8, "cubic_forces_at_classical_thermal_displacements_percent_of_harmonic": 30, "four_phonon_percent_of_heat_carrying_phonons_scattering": 21, "tunnelling_percent_of_conductivity": 15}, "structure": {"cell": {"a": 4.159, "b": 15.771, "c": 10.997}, "sites": [["Cs", "4c", 0, 0.2592, 0.25], ["Gd", "4a", 0, 0, 0], ["Zn", "4c", 0, 0.5407, 0.25], ["Se", "4c", 0, 0.9459, 0.25], ["Se", "8f", 0, 0.38, 0.5608]], "relaxed_in": "r²SCAN+rVV10", "starting_structure": "a measured one from the Crystallography Open Database"}, "ground_state": {"method": "r²SCAN+rVV10", "program": "dft", "energy_above_hull_meV_per_atom": 0, "magnetic_order": "antiferromagnetic"}, "notes_on_the_results": {"notes": ["The forces are those of the antiferromagnetic state that was calculated, at 0 K. Its spins then have less symmetry than the crystal, so the fit averages the force constants over their domains, and misses the harmonic forces by 0.4%. Heat that the spins carry is left out, and so is their scattering of phonons. That scattering would lower the lattice's part, above all where the spins are disordered. In our test at 300 K, MnF₂, MnO and MnTe, and NiO and Fe₂O₃ with a U, came out at 0.7 to 1.4 times their measured conductivities, but Cr₂O₃ at 3.4 times.", "The conductivity would be 27% higher without four-phonon scattering, and 1% lower in the relaxation-time approximation.", "Our own correction for the longest sound waves, which phono3py's mesh samples poorly, gives 8% of the conductivity.", "The grains' walls are taken to scatter every phonon. The conductivity in grains includes 0.11 W/(m K) of tunnelling, which was calculated again with the walls' scattering added to the modes' widths. The values by axis within one grain include tunnelling.", "Tunnelling isn't calculated again for the mean values without four-phonon scattering and with one isotope of each element, but is held at 0.11 W/(m K).", "By the fitted force constants, the lowest optical mode at Γ is 35 cm⁻¹, with 40% of its kinetic energy on Cs, 32% on Gd and 27% on Se (18% on Se2); and the lowest mode of the waves that double the cell, at the zone-boundary point q = (1, 0, 0) ≡ (0, 1, 0), is 19 cm⁻¹, moving the atoms mostly along c, with 45% of its kinetic energy on Se (28% on Se2 and 17% on Se1), 35% on Gd and 13% on Zn. Under 40 cm⁻¹ the fit can be off by tens of cm⁻¹, and can hide a weak instability. A mode can be low because its atoms are heavy, so these shares needn't show which atom is held most loosely.", "At 600 K its phonons are strongly damped. Heat then also shifts their frequencies, which is left out, and can change the value by a third or more.", "A separate calculation of its harmonic spectrum, by frozen waves, found no imaginary mode at its own wavevectors."]}, "run_times": {"this_property": ["Drawing of randomly displaced supercells: 2 s on 4 vCPUs (Intel Xeon).", "r²SCAN+rVV10 single point, 62 runs (spin-polarised): from 50 s (96 atoms, 2 k-points) to 5.0 min (120 atoms, 2×2×2 k-mesh) on 16 vCPUs (AMD EPYC), summing to 1.7 h.", "PBEsol single point (24 atoms, 16 k-points, spin-polarised): 26 s on 4 vCPUs (AMD EPYC).", "PBEsol single point (24 atoms, 60 k-points, spin-polarised): 26 s on 16 vCPUs (AMD EPYC).", "PBEsol relaxation (24 atoms, 16 k-points, spin-polarised, 5 steps): 20 s on 16 vCPUs (AMD EPYC).", "PBEsol single point with band energies, 2 runs (24 atoms, 60 k-points, spin-polarised): 44 s (bands at 21 k-points) and 61 s (bands at 51 k-points) on 16 vCPUs (AMD EPYC).", "PBEsol DFPT permittivity and Born charges with their ground state (24 atoms, 24 k-points, further k-points of its own for the field's response, spin-polarised): 3.4 min on 16 vCPUs (AMD EPYC).", "phono3py and FourPhonon, phonon Boltzmann transport with three-phonon scattering and randomly sampled four-phonon processes, after a fit of force constants to given forces (12 atoms, 750 three-phonon q-points): 3.4 min on 16 vCPUs (AMD EPYC).", "Together these used 30 vCPU-hours."]}}